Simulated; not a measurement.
{"formula": "V2CrPd6", "space_group": "Fmmm", "property": "orbital make-up of the electronic states", "method": {"name": "r²SCAN, with Löwdin's projections of the states", "program": "our DFT code", "known_error": "In our tests on 61 crystals, our DFT code and VASP agreed within 0.05 eV on a centre and 1 point on a share nine times in ten, but another choice of orbitals often changes a share by 10 to 60% of itself, and typically moves a centre by 0.1 eV, or by 0.3 for an early metal's d and 0.7 for a metal's p."}, "notes": ["Our DFT code projects the states on free atoms' orbitals, made orthogonal by Löwdin's method, and our own script averages over energy, so counts and shares are approximate.", "A shell's centre is the mean energy of the middle 80% of its filled states, over all its element's atoms, and its marks are the means around their 10% and 90% points. Its count includes its share of the bonds, so a formally empty shell has one too.", "Energies are from the Fermi level, and states are counted down to −12 eV, or −17 for V 3d and Cr 3d. A shell may have gaps between its marks, so its centre is a mean and needn't be a level. Weight in a distant band can pull a mark far out, and the centre too.", "Densities of states are of both spins, and are converged to about 5%, except beside narrow peaks and in dips. Those at the Fermi level are averaged over about 0.1 eV, so beside a steep edge they take in its tail.", "The rest of the states lies in shells that aren't named, such as most elements' outer s, or in no orbital, as between the atoms. Most metals' empty p shells aren't projected on, so their neighbours' counts and shares take in part of that weight.", "The remaining notes are on the crystal's structure and ground state.", "r²SCAN puts the magnetic metals Cr, Fe and Co too low in energy beside many of their compounds, so one that has been made can seem unstable, most of all where that element is among its competing phases.", "r²SCAN can give a metal moments that are too large, or that the real one lacks, and can choose the wrong order."], "values": {"filled_shells": {"V 3d": {"electrons_per_atom": 3.7, "centre_eV": -1.72, "lower_mark_eV": -4.3, "upper_mark_eV": -0.3}, "Cr 3d": {"electrons_per_atom": 4.9, "centre_eV": -1.91, "lower_mark_eV": -4.3, "upper_mark_eV": -0.5}, "Pd 4d": {"electrons_per_atom": 9.3, "centre_eV": -3.17, "lower_mark_eV": -4.9, "upper_mark_eV": -1.3}}, "states_at_the_fermi_level_per_eV_per_atom": 0.67, "mean_states_per_eV_per_atom_in_ranges_from_the_fermi_level": {"−1.5 to 0 eV": 1.12, "−0.3 to 0 eV": 0.8, "0 to 0.3 eV": 0.75, "0 to 1.5 eV": 0.64}, "shares_at_the_fermi_level_percent": {"Pd 4d": 36, "V 3d": 33, "Cr 3d": 15, "the rest": 16}, "states_at_the_fermi_level_per_eV_per_atom_of_its_element": {"V 3d": 1.0, "Cr 3d": 0.89, "Pd 4d": 0.36}}, "structure": {"cell": {"a": 3.887, "b": 11.578, "c": 11.674}, "sites": [["V", "8i", 0, 0, 0.3341], ["Cr", "4a", 0, 0, 0], ["Pd", "8h", 0, 0.3389, 0], ["Pd", "16m", 0, 0.1599, 0.1673]], "relaxed_in": "r²SCAN", "starting_structure": "a calculated one from the Alexandria database"}, "ground_state": {"method": "r²SCAN", "program": "our DFT code", "energy_above_hull_meV_per_atom": 15, "magnetic_order": "antiferromagnetic"}, "notes_on_the_results": {"notes": ["Within 1.5 eV of the Fermi level the density of states, per eV and atom and averaged over about 0.1 eV, is highest (1.57) at the lower end of that range. Within 1.5 eV of the Fermi level it is lowest (0.47) at +0.40 eV."]}, "run_times": {"this_property": ["Our DFT code, r²SCAN single point with density of states (18 atoms, 225 k-points, 1,088-point k-mesh for the density of states, spin-polarised): 91 s on 16 vCPUs (AMD EPYC)."]}}